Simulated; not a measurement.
{"fragment": "C2H5", "formula": "C2H5", "covered_by": "Al*, 16 in the cell, or 13.8 a nm²", "face": "Al₃Sc(111)", "about": "Part of a network of reactions for the thermal atomic layer deposition of Al3Sc on itself. The slab was cut from the crystal at rev-vdW-DF2's lattice (a = 4.094 Å), and is 7.3 Å thick, with its lowest 50% of atoms held and Al and Sc outermost. In rev-vdW-DF2 it had the lowest surface energy of 9 endings of 5 low-index faces that aren't polar, each in its smallest cell, at chemical potentials midway between those of the film's equilibria with its two neighbouring solids. In rev-vdW-DF2's tests of this slab with Cl, CO and an adatom, a finer k-mesh than the energies' moved an energy of adsorption by up to 0.03 eV (2.3%), a wider cell (where the site was the same) by 0.04 eV (2.8%), and more held layers by 0.11 eV (7.6%), where the percentages are of those energies' mean size.", "method": "Plane-wave PAW DFT in our DFT code. rev-vdW-DF2 made the structures and vibrations, from starts that learned potentials proposed, and r²SCAN+rVV10, optB88-vdW and RPBE are single points on those structures. optB88-vdW is close kin to rev-vdW-DF2, so their agreement shows little. RPBE has no dispersion, so it binds large fragments too weakly, to the slab and to each other. A star marks what is adsorbed. Energies are electronic, with no zero-point energy unless they say so. PET-MAD ran with D3 dispersion. The slab is Al48Sc16, with its lowest 32 atoms held, in a cell of 1.16 nm² by 27.5 Å, with a dipole correction. Its k-mesh is 2×2 shifted for structures and 3×3 shifted for energies, which are extrapolated from a Gaussian smearing of 0.2 eV. Each energy had a search for lower electronic states. rev-vdW-DF2's also tested for a magnet, and the other methods have spin only where it found one. In a bond or a structure the slab's atoms are marked (s) and the layer's (l), and z is from the slab's highest atom under the layer alone. Atoms count as bonded within 1.22 times the sum of their covalent radii plus 0.1 Å, and hollows of different stacking aren't told apart. Wavenumbers are with the slab held still, so by the reduced mass the stretch of a bond to one of its atoms is too low, by up to about half where that atom is much the lighter. The layer is held still too, so the stretch of a heavy atom's bond to one of its light atoms can be several times too low. The layer serves as the surface. Its atoms stay near their places in the lowest arrangement found in which all touch the slab, and none of the slab's moves by over about 1.8 Å. Each energy is taken against that layer alone. Whatever the equation names is added to the whole layer. Whether such a layer would form, or last at a process's temperature, isn't tested here.", "the_layer_alone_in_rev-vdW-DF2": {"copies_by_their_bonds": {"Al to 2 Al and 1 Sc": 12, "Al to 3 Al": 4}, "contacts_of_bonding_length_between_copies": {"Al–Al": 48}}, "known_errors": ["Against 9 binding energies of H, O and small molecules on Ru, Rh and Ir, derived from measurements, the mean absolute error was 0.33 eV (29% of the mean size) in rev-vdW-DF2, 0.49 (43%) in r²SCAN+rVV10, 0.33 (29%) in optB88-vdW and 0.29 (25%) in RPBE. In rev-vdW-DF2, all of them were too strong. RPBE's error is mostly that of NH₃ and two alkanes, which it binds too weakly or not at all. In rev-vdW-DF2, 7 differences between them of over 0.2 eV (0.61 on average) were 25% off, and 100% had the right sign. So rev-vdW-DF2 missed our pass mark (0.2 eV and 25%, with differences under 50% off and 85% right in sign). Trends between faces are barely tested. No measured case had a halogen, a precursor or a large ligand, or was on Mo or a compound.", "That check is of clean faces. Among spectators only two values were checked, water's binding among O on Ru and CO's barrier to burning among O on Rh (with 0.44 of a layer, against the measured 0.5), and the mean absolute error was 0.18 eV (20% of the mean size) in rev-vdW-DF2, 0.33 (37%) in r²SCAN+rVV10, 0.18 (21%) in optB88-vdW and 0.27 (30%) in RPBE. These are too few for a pass.", "A lower arrangement may exist. A fragment that is no step's reactant has seldom had such a start.", "Of 161 random states and tops on covered faces, a search twice as long from another seed found one lower by over 0.1 eV for 29 (18%), by 1.12 eV at most, and only a higher one for 25. It found one for 1 of the 2 that had none.", "In 14 random cases with no spin in the narrower cells, VASP's r²SCAN+rVV10 gave the saddles' heights over their two ends within 0.008 eV of this program's on average (1.0% of their mean size), and 0.04 eV at worst."], "search": "The learned potential PET-MAD relaxed 40 starts, and then 16 changes to the lowest. Another learned potential relaxed the lowest again, with more starts. DFT relaxed 5 of the proposed structures.", "reaction": "2 CH4(g) → C2H5* + 1.5 H2(g)", "its_energy_eV": {"covered": {"rev-vdW-DF2": 1.06, "r²SCAN+rVV10": 1.18, "optB88-vdW": 1.01, "RPBE": 1.68, "range": "0.67 eV, 54% of their mean size (0.17 eV without RPBE)", "signs": "agree"}, "clean": {"rev-vdW-DF2": 0.94, "r²SCAN+rVV10": 1.01, "optB88-vdW": 0.93, "RPBE": 1.7}}, "rise_from_the_clean_face_eV": {"rev-vdW-DF2": 0.13, "r²SCAN+rVV10": 0.18, "optB88-vdW": 0.08, "RPBE": -0.02, "range": "0.20 eV, 195% of their mean size (0.10 eV without RPBE)", "signs": "too near zero to tell"}, "in_rev-vdW-DF2": {"bonded": "C to 1 Al", "bonded_on_the_clean_face": "C to 1 Al and 1 Sc; C to 1 Sc", "bonds_to_the_slab_Å": {"C1–Al(l)": [2.04]}, "own_bonds_Å": {"C1–H2": 1.1, "C1–H3": 1.1, "C1–C4": 1.53, "C4–H5": 1.1, "C4–H6": 1.1, "C4–H7": 1.1}, "bader_charge_e": -0.69, "bader_charges_e": {"C1": -0.61, "H2": -0.03, "H3": -0.03, "C4": 0.03, "H5": -0.01, "H6": -0.03, "H7": -0.02}, "work_function_eV": {"the_layer_alone": 4.29, "with_it": 4.24}, "structure_Å": "C1 0.00 0.00 4.59; H2 -0.97 0.47 4.82; H3 -0.12 -1.08 4.80; C4 1.10 0.60 5.46; H5 0.88 0.47 6.53; H6 2.08 0.13 5.27; H7 1.22 1.68 5.28; Al(l) 0.27 0.18 2.57"}, "run_times": ["a search for a fragment's layers with the learned potential PET-MAD (84 atoms): 1,716 s on 16 vCPUs (AMD EPYC).", "anneals by molecular dynamics, and relaxations with a learned potential, and not DFT (80 atoms): 52 s on one shared H100.", "relaxations with a learned potential, and not DFT, 2 runs (80 to 87 atoms): 1 to 9 s each on one shared H100.", "rev-vdW-DF2 relaxation of a slab in our DFT code, 9 runs (80 to 87 atoms): 26 to 175 s each on 16 vCPUs (AMD EPYC, Intel Xeon).", "rev-vdW-DF2 single point on a slab in our DFT code, with a search for lower electronic states, 4 runs (80 to 87 atoms): 17 to 428 s each on 16 vCPUs (AMD EPYC, Intel Xeon).", "a search for a fragment's poses with the learned potential PET-MAD (87 atoms): 192 s on 16 vCPUs (AMD EPYC).", "r²SCAN+rVV10 single point on a slab in our DFT code, with a search for lower electronic states, 2 runs (80 to 87 atoms): 97 to 192 s each on 16 vCPUs (AMD EPYC, Intel Xeon).", "optB88-vdW single point on a slab in our DFT code, with a search for lower electronic states, 2 runs (80 to 87 atoms): 50 to 52 s each on 16 vCPUs (AMD EPYC, Intel Xeon).", "RPBE single point on a slab in our DFT code, with a search for lower electronic states, 2 runs (80 to 87 atoms): 34 s each on 16 vCPUs (AMD EPYC, Intel Xeon).", "rev-vdW-DF2 force constants of an adsorbate by finite differences in our DFT code, 2 runs (87 atoms): 239 to 311 s each on 16 vCPUs (AMD EPYC)."]}